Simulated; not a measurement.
{"formula": "Mg7Bi3N2", "space_group": "Cmmm", "property": "optical response and colour of a metal", "method": {"name": "r²SCAN+rVV10", "program": "dft", "known_error": "In our tests on 21 metals, its reflectance near 633 nm missed the measured one by 4 percentage points in the median, but by 19 to 28 in copper, TiN and AuAl₂, and in an earlier test by 38 in VN."}, "notes": ["The spectrum is that of independent particles, without local fields or spin–orbit coupling. The free electrons' damping isn't calculated, but taken as 0.1 eV. The transitions between bands are smeared by 0.1 eV, and their lifetimes, which would smooth peaks and dips, are left out.", "A reflectance is a flat surface's at normal incidence, and the colour is that of its mirror reflection in daylight. They and ε are means over polarisations. The film is free-standing and has that mean ε, and the sunlight is AM1.5G. The sphere is far smaller than the wavelength, and a value for a range is a mean over photon energy.", "Local fields would change ε most for light polarised perpendicular to its layers.", "The lowest plasmon is taken as the first energy at which ε₁ rises through zero with an ε₂ under 2, or under 5 if that zero is sharp. The strongest peak of energy loss can lie far higher. Over 8 eV ε₁ often grazes zero, so the plasmon can be many eV wide, and another zero could have counted. Its energy hasn't been tested against measurement."], "values": {"unscreened_plasma_energy_of_free_electrons_eV": 3.21, "least_unscreened_plasma_energy_over_polarisations_eV": 3.05, "polarisation_of_plasmon_and_onset": "none, as they are those of the mean ε", "lowest_plasmon_eV": 13.93, "interband_onset_eV": null, "reflectance_percent": {"450 nm": 38, "550 nm": 38, "633 nm": 31, "650 nm": 31}, "permittivity_at_633_nm": {"ε1": 11, "ε2": 5.1}, "interband_ε2": {"0.5 eV": 9.4, "0.75 eV": 7.2, "1 eV": 5.7, "1.25 eV": 3.8, "1.5 eV": 3.8, "2 eV": 5.1, "3 eV": 12, "5 eV": 8.9}, "colour_CIELAB": {"L*": 67, "a*": -7, "b*": -3, "C*": 7}, "sunlight_absorbed_by_an_opaque_piece_percent": 63, "daylight_through_a_10_nm_film_percent": 41, "width_of_hyperbolic_range_eV": 0.0, "absorption_of_a_small_sphere_in_water_um2_per_um3": {"400 to 700 nm": 7.8, "700 to 1350 nm": 7.5}, "mean_interband_ε2_from_800_to_2500_nm": 5.6}, "structure": {"cell": {"a": 4.321, "b": 24.914, "c": 4.322}, "sites": [["Mg", "2a", 0, 0, 0], ["Mg", "4i", 0, 0.1736, 0], ["Mg", "4i", 0, 0.4107, 0], ["Mg", "4j", 0, 0.09, 0.5], ["Bi", "2c", 0.5, 0, 0.5], ["Bi", "4j", 0, 0.3126, 0.5], ["N", "4i", 0, 0.0877, 0]], "relaxed_in": "r²SCAN+rVV10", "starting_structure": "a calculated one from the Alexandria database"}, "ground_state": {"method": "r²SCAN+rVV10", "program": "dft", "energy_above_hull_meV_per_atom": 82, "magnetic_order": "none"}, "notes_on_the_results": {"notes": ["The free electrons' plasma energy is 3.21 eV (3.3 along a, 3.3 along b and 3.1 along c). The mean ε₁ first rises through zero at 1.05 eV, but with an ε₂ of 6.2 that is too damped to count as a plasmon. The lowest zero that is sharp, or has little loss, is the plasmon at 13.93 eV.", "Up to 8 eV, the mean ε₂ of the transitions between bands has a local peak of 18 at 3.4 eV. It is already over 1 at 0.3 eV, the lowest energy that is looked at, so no onset is given. A clear window, in which it stays under 1 just above the plasmon, is looked for only where the plasmon lies under 5 eV.", "At 633 nm, depending on the polarisation, it reflects 30% along a, 29% along b and 35% along c, a contrast of 5 points by the unrounded values.", "Between 0.5 and 5 eV, a small sphere of it in water absorbs with its most prominent peak at 0.80 eV, where its cross-section for each volume is 11 μm² per μm³ and ε is −2.6 + 4.0i for the polarisation that absorbs most. By 5 eV that cross-section has risen further, to 57. The sphere's plasmon needs ε₁ near −3.5 and a small ε₂.", "From 3.53 eV to 4.14 eV, ε₁ is negative for one polarisation and positive for another, and that is the widest of several such stretches. But to count as hyperbolic it has to be larger in size than ε₂ in both, and no such range is 0.05 eV wide. Within that stretch it comes nearest at 3.80 eV, where ε is 0.43 + 16i along a, −1.1 + 12i along b and 2.0 + 16i along c.", "The remaining notes are on the crystal's structure and ground state.", "Spin–orbit coupling takes the ground state's density of states at the Fermi level from 0.31 to 0.23 per eV per atom."]}, "run_times": {"this_property": ["r²SCAN+rVV10 single point with independent-particle optics (12 atoms, 280 k-points, 131 bands, k·p interpolation between the k-points): 47 s on 16 vCPUs (AMD EPYC)."]}}